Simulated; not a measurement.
{"formula": "ZnFe2(SeO3)4", "space_group": "Pc", "property": "orbital make-up of the electronic states", "method": {"name": "r²SCAN+U (U = 2.5 eV on Fe), with Löwdin's projections of the states", "program": "our DFT code", "known_error": "In our tests on eleven compounds of Cr to Ni, VASP's U, which acts on other orbitals than our DFT code's, gave the d states 1 to 9 points more of the valence edge, in one made the lowest empty state another band's, and moved the d states' centre up by up to 0.4 eV and the anion's p down by up to 0.6 in the five where those were compared, while another choice of orbitals often changes a share by 10 to 60% of itself."}, "notes": ["Our DFT code projects the states on free atoms' orbitals, made orthogonal by Löwdin's method, and our own script averages over energy, so counts and shares are approximate.", "A shell's centre is the mean energy of the middle 80% of its filled states, over all its element's atoms, and its marks are the means around their 10% and 90% points. Its count includes its share of the bonds, so a formally empty shell has one too.", "What a shell has below the lowest energy that is counted, as in the 2s bands of N, O and F, is left out, so its count can be short.", "In our tests against measurement (in arXiv:1505.05245 and arXiv:2007.11150), r²SCAN put the d states of Zn and Cd 1.6 to 3.2 eV too high.", "Energies are from the valence-band top, and states are counted down to −12 eV, or −17 for Zn 3d. A shell may have gaps between its marks, so its centre is a mean and needn't be a level. Weight in a distant band can pull a mark far out, and the centre too.", "The U lowers the filled states of the shell that it acts on and raises the empty ones, so these figures depend on its size.", "The shares of the highest filled and the lowest empty state are means over any states that are degenerate with them. Those within 0.3 eV can differ, since a flatter band nearby can outweigh that state.", "The rest of the states lies in shells that aren't named, such as most elements' outer s, or in no orbital, as between the atoms. Most metals' empty p shells aren't projected on, so their neighbours' counts and shares take in part of that weight.", "These states are calculated without spin–orbit coupling, which would split Se 4p.", "The remaining notes are on the crystal's structure and ground state.", "In our tests on oxides, the gap in r²SCAN with a U missed measured ones by 0.5 eV on average, and was about as often too wide as too narrow.", "r²SCAN+U can choose the wrong magnetic order, or give one to a crystal that really has none."], "values": {"filled_shells": {"Zn 3d": {"electrons_per_atom": 9.9, "centre_eV": -4.62, "lower_mark_eV": -6.0, "upper_mark_eV": -2.7}, "Fe 3d": {"electrons_per_atom": 5.6, "centre_eV": -5.83, "lower_mark_eV": -7.3, "upper_mark_eV": -1.9}, "Se 4p": {"electrons_per_atom": 2.1, "centre_eV": -4.89, "lower_mark_eV": -7.0, "upper_mark_eV": -1.3}, "O 2p": {"electrons_per_atom": 5.0, "centre_eV": -2.93, "lower_mark_eV": -6.9, "upper_mark_eV": -0.7}}, "shares_within_0.3_eV_of_the_valence_band_top_percent": {"O 2p": 74, "Se 4p": 9, "Fe 3d": 4, "Zn 3d": 1, "the rest": 11}, "shares_within_0.3_eV_of_the_conduction_band_bottom_percent": {"Fe 3d": 88, "O 2p": 8, "Se 4p": 3, "the rest": 2}, "shares_of_the_highest_filled_state_percent": {"O 2p": 73, "Se 4p": 9, "Fe 3d": 5, "Zn 3d": 2, "the rest": 11}, "shares_of_the_lowest_empty_state_percent": {"Fe 3d": 89, "O 2p": 6, "Se 4p": 4, "the rest": 2}}, "structure": {"cell": {"a": 8.223, "b": 8.033, "c": 8.091, "beta": 92.26}, "sites": [["Zn", "2a", 0.0002, 0.0997, -0.0005], ["Fe", "2a", 0.1629, 0.2621, 0.4055], ["Fe", "2a", 0.6539, 0.2367, 0.8989], ["Se", "2a", 0.3408, 0.0685, 0.1081], ["Se", "2a", 0.4835, 0.4419, 0.5748], ["Se", "2a", 0.7485, 0.1798, 0.3203], ["Se", "2a", 0.9722, 0.4026, 0.7066], ["O", "2a", 0.046, 0.4688, 0.3573], ["O", "2a", 0.1431, 0.305, 0.6476], ["O", "2a", 0.175, 0.19, 0.165], ["O", "2a", 0.2235, 0.0169, 0.449], ["O", "2a", 0.3886, 0.3361, 0.4132], ["O", "2a", 0.4436, 0.215, 0.0086], ["O", "2a", 0.5855, 0.2795, 0.667], ["O", "2a", 0.6393, 0.008, 0.3497], ["O", "2a", 0.6405, 0.4711, 0.9713], ["O", "2a", 0.7981, 0.164, 0.1148], ["O", "2a", 0.8945, 0.2477, 0.8301], ["O", "2a", 0.9347, 0.1291, 0.4134]], "relaxed_in": "r²SCAN+U (U = 2.5 eV on Fe)", "starting_structure": "a calculated one from the Materials Project"}, "ground_state": {"method": "r²SCAN+U", "program": "our DFT code", "energy_above_hull_meV_per_atom": 1, "magnetic_order": "antiferromagnetic"}, "run_times": {"this_property": ["Our DFT code, r²SCAN+U single point with density of states (38 atoms, 3×3×3 k-mesh, 7×7×7 k-mesh for the density of states, spin-polarised): 8.1 min on 16 vCPUs (AMD EPYC)."]}}